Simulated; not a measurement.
{"material": "Os on ZnSe(110)", "family": "semiconductors under one contact", "design": {"semiconductor": "ZnSe", "face": "(110)", "contact": "Os"}, "name": "Os on ZnSe(110)", "semiconductor": "ZnSe", "semiconductor_face": "(110)", "contact": "Os", "contact_structure": "hcp", "contact_space_group": "P6_3/mmc", "spin": "none, so any magnetic order is left out", "terminating_element": null, "segregated_element": null, "method": "Periodic cells of alternating semiconductor and contact, each with two interfaces and its own orientation of the contact, which takes the strain. The learned potential PET-MAD chose each cell's endings and arrangement. Our DFT code then relaxed all but the semiconductor's middle in r²SCAN (PAW, 480 eV). A barrier joins r²SCAN's Fermi level to the bulk's HSE06 band edges through the electrostatic potential in that middle, with spin–orbit coupling in the valence edge. It and the interface energy are means of the cell's two interfaces. The interface energy is against the bulk semiconductor and the strained contact, whose strain energy is the learned potential's, at the chemical potentials given, which are in the middle of any range that is left free, and against the pure element for any added atoms. That with no reservoir has each cell at the potentials that favour it least, of those that the two crystals allow. A relaxation has settled once its forces are under 0.12 eV/Å and the next step promises under 0.03 eV, or once they are under 0.35 eV/Å and two steps have gained under 0.03 eV.", "check_against_measurements": {"summary": "The calculated electron barriers were compared with 84 published values, for cleanly laid metals and a few silicides on 16 semiconductors, and their difference between two semiconductors under one contact was 0.42 eV off (root mean square), or 0.38 eV without two partly finished cases. Diamond, SiC, GaN and ZnO were then set aside, as their barriers had been 0.6 to 1.2 eV off in separate checks of changing the contact, and on the other eleven it was 0.30 eV off, against 0.58 eV for predicting none, with barriers that were 0.16 eV too low on average, and nearly 0.4 eV on ZnS, ZnTe and CdTe. The difference between two contacts on one III–V crystal was worse than predicting none, and so was that between two nitrides or other such compounds on Si or Ge. On Ge, counting a later comparison, six of the seven contacts that were calculated under 0.35 eV measure 0.49 to 0.60. The ordered alloys, InAs, GaSb, AlSb, AlP, BP, BAs, BeTe, CdSe, the polar faces of CdS, compound contacts on any of these but Si and Ge, hole barriers, interface energies and the effect of changing the face are unchecked.", "properties": {"electron barrier": {"bar": "missed, with an error in a change of 0.42 eV, against a bar of 0.40 and 1.50 for predicting no change, once two partly finished cases are counted", "least_change_taken_as_resolved": "0.45 eV"}}, "failed": {"a barrier's change between two contacts on one III–V crystal": "an error in a change of 0.22 eV, against a bar of 0.40 and 0.17 for predicting no change", "a barrier's change between two nitrides or other such compounds on Si or Ge": "an error in a change of 0.36 eV, against a bar of 0.40 and 0.26 for predicting no change"}}, "notes": ["every interface is clean and at 0 K; the search lets the outer 3 to 4 Å of each crystal mix, which for a reactive metal can take up most or all of the contact, as that may be only 11 Å thick", "the search is short and can miss the lowest arrangement, and the barriers have no image lowering or band bending", "the k-mesh is shifted to leave out the zone's centre, so states at a band's very edge aren't sampled; a negative barrier means that the Fermi level lies in the band, and its size is rough", "VASP supplied the band edges' small steps from the k-mesh to the true extrema, and the spin–orbit shift"], "caution": "Some of these results are doubtful; see the notes after them.", "electron_barrier_eV": 0.8, "hole_barrier_eV": 1.49, "hse06_band_gap_eV": 2.29, "interface_energy_J_per_m2": 2.45, "interface_energy_with_no_reservoir_J_per_m2": 2.92, "values_are": "means over the cells", "cells_without_a_result": 0, "barrier_standard_error_eV": 0.14, "barrier_standard_error_is": "from these cells' scatter", "chemical_potentials_against_the_elements_eV": {"Zn": -0.85, "Se": -0.85, "Os": 0.0}, "cells": [{"contact_face": "(0001)", "contact_strains_percent": [0.9, -5.4], "area_angstrom2": 68.1, "formula": "Os88Se41Zn34", "electron_barrier_eV": 0.84, "hole_barrier_eV": 1.45, "interface_energy_J_per_m2": 2.24, "rough_electron_barriers_at_the_semiconductors_upper_and_lower_faces_from_the_field_in_its_middle_eV": [1.06, 0.62], "k_mesh": [4, 4, 1], "largest_force_eV_per_angstrom": 0.096, "relaxation_settled": true, "thickest_mixed_layer_angstrom": 0.0, "contact_atoms": 88, "contact_atoms_over_3.6_angstrom_from_the_semiconductors": 66, "structure_from_the_learned_potential": {"lattice_angstrom": [[4.007, 5.667, 0.0], [-8.015, 5.667, 0.0], [0.683, 2.602, 44.727]], "species": ["Os", "Os", "Os", "Os", "Os", "Os", "Os", "Os", "Os", "Os", "Os", "Os", "Os", "Os", "Os", "Os", "Os", "Os", "Os", "Os", "Os", "Os", "Se", "Se", "Se", "Se", "Zn", "Se", "Se", "Se", "Zn", "Zn", "Zn", "Zn", "Zn", "Zn", "Se", "Se", "Se", "Se", "Se", "Se", "Zn", "Zn", "Zn", "Se", "Se", "Se", "Zn", "Zn", "Zn", "Se", "Se", "Se", "Zn", "Zn", "Zn", "Se", "Se", "Se", "Zn", "Zn", "Zn", "Se", "Se", "Se", "Zn", "Zn", "Zn", "Se", "Se", "Se", "Zn", "Zn", "Zn", "Se", "Se", "Se", "Zn", "Zn", "Zn", "Se", "Se", "Se", "Zn", "Zn", "Zn", "Zn", "Zn", "Zn", "Se", "Se", "Se", "Se", "Se", "Se", "Se", "Os", "Os", "Os", "Os", "Os", "Os", "Os", "Os", "Os", "Os", "Os", "Os", "Os", "Os", "Os", "Os", "Os", "Os", "Os", "Os", "Os", "Os", "Os", "Os", "Os", "Os", "Os", "Os", "Os", "Os", "Os", "Os", "Os", "Os", "Os", "Os", "Os", "Os", "Os", "Os", "Os", "Os", "Os", "Os", "Os", "Os", "Os", "Os", "Os", "Os", "Os", "Os", "Os", "Os", "Os", "Os", "Os", "Os", "Os", "Os", "Os", "Os", "Os", "Os", "Os", "Os"], "cartesian_positions_angstrom": [[2.278, 6.465, -16.667], [-7.212, 6.997, -16.655], [-3.556, 2.861, -16.644], [-2.096, 8.026, -16.629], [-4.654, 7.5, -16.622], [-1.005, 3.381, -16.626], [-2.839, 5.438, -16.614], [-0.279, 5.951, -16.617], [-3.926, 10.081, -16.618], [1.535, 3.896, -16.614], [-5.378, 4.92, -16.609], [-2.074, 2.285, -14.535], [-5.768, 6.457, -14.514], [-5.047, 9.017, -14.504], [-1.345, 4.882, -14.508], [1.173, 5.408, -14.506], [-3.206, 6.956, -14.504], [-0.65, 7.456, -14.5], [3.719, 5.937, -14.493], [-2.498, 9.549, -14.475], [0.426, 2.846, -14.474], [-3.932, 4.414, -14.394], [-3.438, 2.8, -12.569], [-4.388, 5.972, -12.536], [-4.003, 10.095, -12.476], [0.066, 4.415, -12.459], [-2.144, 7.886, -12.302], [2.05, 7.098, -10.106], [-6.073, 7.303, -10.081], [-1.964, 7.094, -10.026], [0.117, 5.711, -9.952], [-4.131, 6.014, -9.68], [0.051, 0.228, -9.721], [-1.994, 2.745, -8.076], [-6.062, 8.508, -7.995], [-1.977, 8.54, -7.987], [-3.978, 4.249, -8.047], [-0.047, 4.25, -8.026], [-4.005, 9.884, -8.006], [-2.004, 7.084, -6.011], [-6.011, 7.084, -6.011], [-2.004, 1.417, -6.011], [-4.007, 5.667, -6.011], [-8.014, 5.667, -6.011], [0.0, 5.667, -6.011], [-4.007, 4.25, -4.007], [-4.007, 9.918, -4.007], [0.0, 4.25, -4.007], [-2.004, 8.501, -4.007], [-6.011, 8.501, -4.007], [-2.004, 2.834, -4.007], [-2.004, 7.084, -2.004], [-6.011, 7.084, -2.004], [-2.004, 1.417, -2.004], [-4.007, 5.667, -2.004], [-8.014, 5.667, -2.004], [0.0, 5.667, -2.004], [-4.007, 4.25, 0.0], [-4.007, 9.918, 0.0], [0.0, 4.25, 0.0], [-2.004, 8.501, 0.0], [-6.011, 8.501, 0.0], [-2.004, 2.834, 0.0], [-2.004, 7.084, 2.004], [-6.011, 7.084, 2.004], [-2.004, 1.417, 2.004], [-4.007, 5.667, 2.004], [-8.014, 5.667, 2.004], [0.0, 5.667, 2.004], [-4.007, 4.25, 4.007], [-4.007, 9.918, 4.007], [0.0, 4.25, 4.007], [-2.004, 8.501, 4.007], [-6.011, 8.501, 4.007], [-2.004, 2.834, 4.007], [-2.004, 7.084, 6.011], [-6.011, 7.084, 6.011], [-2.004, 1.417, 6.011], [-4.007, 5.667, 6.011], [-8.014, 5.667, 6.011], [0.0, 5.667, 6.011], [0.009, 4.212, 7.994], [-4.017, 4.229, 8.002], [-4.004, 9.898, 8.014], [-2.013, 2.807, 8.061], [-5.998, 8.455, 8.083], [-2.004, 8.456, 8.08], [0.001, 0.392, 9.57], [0.016, 6.0, 9.581], [-4.01, 6.015, 9.601], [1.993, 7.204, 10.136], [-1.987, 7.153, 10.144], [-6.003, 7.191, 10.176], [0.035, 4.479, 12.988], [-3.567, 8.44, 13.005], [-3.961, 4.435, 13.033], [-0.337, 0.458, 13.062], [-3.938, 10.091, 14.817], [-0.289, 6.0, 14.961], [-3.6, 2.886, 14.974], [-2.138, 8.058, 14.988], [-4.712, 7.544, 14.989], [1.475, 3.969, 14.987], [-2.847, 5.503, 14.989], [-1.049, 3.438, 14.992], [2.222, 6.565, 15.0], [-5.4, 4.989, 14.996], [0.821, 1.385, 15.009], [-2.516, 9.589, 17.089], [-5.044, 9.072, 17.087], [-1.409, 4.95, 17.098], [-3.964, 4.43, 17.102], [-3.239, 7.016, 17.102], [1.134, 5.469, 17.103], [0.406, 2.895, 17.1], [-0.324, 0.317, 17.121], [-2.154, 2.376, 17.153], [-0.683, 7.523, 17.158], [-5.791, 6.485, 17.165], [1.506, 3.93, 19.32], [0.769, 1.359, 19.328], [-3.962, 10.113, 19.314], [-0.319, 5.988, 19.325], [-1.046, 3.421, 19.336], [2.232, 6.504, 19.326], [-2.146, 8.057, 19.325], [-2.869, 5.478, 19.32], [-3.599, 2.908, 19.339], [-4.691, 7.542, 19.329], [-5.418, 4.954, 19.33], [0.403, 2.882, 21.512], [-0.326, 0.303, 21.512], [-5.062, 9.066, 21.512], [-1.422, 4.944, 21.512], [-2.148, 2.365, 21.514], [1.131, 5.456, 21.509], [-3.241, 7.003, 21.51], [-3.97, 4.43, 21.515], [-0.693, 7.518, 21.513], [-5.791, 6.487, 21.51], [-2.514, 9.58, 21.514], [1.5, 3.93, 23.701], [0.771, 1.351, 23.699], [-3.965, 10.111, 23.706], [-0.323, 5.992, 23.701], [-1.051, 3.415, 23.698], [2.229, 6.504, 23.699], [-2.146, 8.051, 23.702], [-2.874, 5.477, 23.703], [-3.603, 2.9, 23.7], [-4.694, 7.535, 23.701], [-5.423, 4.961, 23.704], [0.4, 2.873, 25.877], [-0.33, 0.304, 25.892], [-5.063, 9.058, 25.889], [-1.422, 4.942, 25.882], [-2.154, 2.36, 25.874], [1.127, 5.46, 25.883], [-3.246, 7.001, 25.896], [-3.973, 4.423, 25.888], [-0.697, 7.519, 25.886], [-5.795, 6.488, 25.887], [-2.514, 9.577, 25.89]]}, "structure_relaxed_in_r2scan": {"lattice_angstrom": [[4.007, 5.667, 0.0], [-8.015, 5.667, 0.0], [0.686, 2.612, 44.709]], "species": ["Os", "Os", "Os", "Os", "Os", "Os", "Os", "Os", "Os", "Os", "Os", "Os", "Os", "Os", "Os", "Os", "Os", "Os", "Os", "Os", "Os", "Os", "Se", "Se", "Se", "Se", "Zn", "Se", "Se", "Se", "Zn", "Zn", "Zn", "Zn", "Zn", "Zn", "Se", "Se", "Se", "Se", "Se", "Se", "Zn", "Zn", "Zn", "Se", "Se", "Se", "Zn", "Zn", "Zn", "Se", "Se", "Se", "Zn", "Zn", "Zn", "Se", "Se", "Se", "Zn", "Zn", "Zn", "Se", "Se", "Se", "Zn", "Zn", "Zn", "Se", "Se", "Se", "Zn", "Zn", "Zn", "Se", "Se", "Se", "Zn", "Zn", "Zn", "Se", "Se", "Se", "Zn", "Zn", "Zn", "Zn", "Zn", "Zn", "Se", "Se", "Se", "Se", "Se", "Se", "Se", "Os", "Os", "Os", "Os", "Os", "Os", "Os", "Os", "Os", "Os", "Os", "Os", "Os", "Os", "Os", "Os", "Os", "Os", "Os", "Os", "Os", "Os", "Os", "Os", "Os", "Os", "Os", "Os", "Os", "Os", "Os", "Os", "Os", "Os", "Os", "Os", "Os", "Os", "Os", "Os", "Os", "Os", "Os", "Os", "Os", "Os", "Os", "Os", "Os", "Os", "Os", "Os", "Os", "Os", "Os", "Os", "Os", "Os", "Os", "Os", "Os", "Os", "Os", "Os", "Os", "Os"], "cartesian_positions_angstrom": [[2.276, 6.481, -16.657], [-7.212, 7.003, -16.648], [-3.552, 2.87, -16.668], [-2.092, 8.041, -16.623], [-4.657, 7.518, -16.643], [-1.014, 3.395, -16.623], [-2.834, 5.437, -16.622], [-0.286, 5.967, -16.624], [-3.924, 10.095, -16.63], [1.541, 3.904, -16.626], [-5.38, 4.93, -16.61], [-2.095, 2.299, -14.546], [-5.758, 6.477, -14.543], [-5.03, 9.043, -14.516], [-1.344, 4.9, -14.515], [1.17, 5.405, -14.537], [-3.203, 6.953, -14.534], [-0.656, 7.494, -14.51], [3.72, 5.941, -14.509], [-2.498, 9.549, -14.483], [0.432, 2.858, -14.508], [-3.927, 4.428, -14.381], [-3.404, 2.788, -12.554], [-4.407, 6.007, -12.546], [-3.998, 10.127, -12.476], [0.074, 4.408, -12.476], [-2.123, 7.87, -12.337], [2.062, 7.076, -10.099], [-6.07, 7.297, -10.066], [-1.96, 7.094, -10.04], [0.116, 5.706, -9.957], [-4.118, 6.019, -9.663], [0.064, 0.227, -9.698], [-1.994, 2.734, -8.089], [-6.062, 8.506, -7.999], [-1.971, 8.528, -8.001], [-3.976, 4.245, -8.039], [-0.046, 4.247, -8.021], [-3.999, 9.874, -7.99], [-2.004, 7.084, -6.011], [-6.011, 7.084, -6.011], [-2.004, 1.417, -6.011], [-4.007, 5.667, -6.011], [-8.014, 5.667, -6.011], [0.0, 5.667, -6.011], [-4.007, 4.25, -4.007], [-4.007, 9.918, -4.007], [0.0, 4.25, -4.007], [-2.004, 8.501, -4.007], [-6.011, 8.501, -4.007], [-2.004, 2.834, -4.007], [-2.004, 7.084, -2.004], [-6.011, 7.084, -2.004], [-2.004, 1.417, -2.004], [-4.007, 5.667, -2.004], [-8.014, 5.667, -2.004], [0.0, 5.667, -2.004], [-4.007, 4.25, 0.0], [-4.007, 9.918, 0.0], [0.0, 4.25, 0.0], [-2.004, 8.501, 0.0], [-6.011, 8.501, 0.0], [-2.004, 2.834, 0.0], [-2.004, 7.084, 2.004], [-6.011, 7.084, 2.004], [-2.004, 1.417, 2.004], [-4.007, 5.667, 2.004], [-8.014, 5.667, 2.004], [0.0, 5.667, 2.004], [-4.007, 4.25, 4.007], [-4.007, 9.918, 4.007], [0.0, 4.25, 4.007], [-2.004, 8.501, 4.007], [-6.011, 8.501, 4.007], [-2.004, 2.834, 4.007], [-2.004, 7.084, 6.011], [-6.011, 7.084, 6.011], [-2.004, 1.417, 6.011], [-4.007, 5.667, 6.011], [-8.014, 5.667, 6.011], [0.0, 5.667, 6.011], [0.008, 4.21, 7.984], [-4.018, 4.225, 7.992], [-4.005, 9.894, 8.004], [-2.014, 2.804, 8.071], [-6.0, 8.449, 8.093], [-2.006, 8.45, 8.092], [-0.005, 0.386, 9.569], [0.016, 6.006, 9.566], [-4.009, 6.018, 9.587], [1.99, 7.203, 10.132], [-1.987, 7.147, 10.142], [-6.005, 7.182, 10.168], [0.045, 4.497, 13.02], [-3.565, 8.423, 13.023], [-3.976, 4.427, 13.028], [-0.342, 0.484, 13.05], [-3.953, 10.084, 14.842], [-0.302, 5.994, 15.006], [-3.602, 2.896, 14.994], [-2.15, 8.045, 15.011], [-4.714, 7.561, 15.032], [1.468, 3.953, 15.008], [-2.866, 5.475, 14.996], [-1.05, 3.447, 15.025], [2.228, 6.544, 15.005], [-5.399, 4.975, 15.017], [0.812, 1.355, 15.026], [-2.516, 9.579, 17.1], [-5.056, 9.074, 17.115], [-1.42, 4.946, 17.117], [-3.968, 4.42, 17.118], [-3.237, 7.001, 17.128], [1.14, 5.455, 17.12], [0.409, 2.882, 17.118], [-0.336, 0.316, 17.15], [-2.155, 2.36, 17.144], [-0.685, 7.517, 17.156], [-5.8, 6.468, 17.15], [1.497, 3.924, 19.318], [0.766, 1.346, 19.312], [-3.966, 10.107, 19.294], [-0.326, 5.985, 19.303], [-1.056, 3.414, 19.323], [2.224, 6.502, 19.318], [-2.153, 8.049, 19.308], [-2.874, 5.466, 19.298], [-3.605, 2.894, 19.308], [-4.704, 7.539, 19.303], [-5.423, 4.95, 19.328], [0.406, 2.884, 21.514], [-0.324, 0.306, 21.526], [-5.059, 9.069, 21.511], [-1.42, 4.95, 21.513], [-2.147, 2.37, 21.516], [1.132, 5.46, 21.507], [-3.239, 7.007, 21.518], [-3.969, 4.434, 21.519], [-0.689, 7.526, 21.516], [-5.787, 6.491, 21.497], [-2.511, 9.581, 21.511], [1.5, 3.941, 23.688], [0.771, 1.364, 23.68], [-3.965, 10.127, 23.684], [-0.322, 6.005, 23.694], [-1.049, 3.428, 23.687], [2.231, 6.516, 23.69], [-2.145, 8.067, 23.689], [-2.874, 5.491, 23.679], [-3.602, 2.915, 23.686], [-4.694, 7.551, 23.687], [-5.424, 4.975, 23.711], [0.409, 2.898, 25.891], [-0.326, 0.329, 25.91], [-5.054, 9.078, 25.894], [-1.414, 4.962, 25.884], [-2.145, 2.381, 25.881], [1.134, 5.476, 25.896], [-3.238, 7.025, 25.904], [-3.968, 4.448, 25.892], [-0.686, 7.539, 25.888], [-5.788, 6.506, 25.879], [-2.501, 9.593, 25.901]]}}, {"contact_face": "(0001)", "contact_strains_percent": [0.9, -5.4], "area_angstrom2": 68.1, "formula": "Os75Se39Zn36", "electron_barrier_eV": 1.13, "hole_barrier_eV": 1.16, "interface_energy_J_per_m2": 2.43, "rough_electron_barriers_at_the_semiconductors_upper_and_lower_faces_from_the_field_in_its_middle_eV": [0.86, 1.4], "k_mesh": [4, 4, 1], "largest_force_eV_per_angstrom": 0.061, "relaxation_settled": true, "thickest_mixed_layer_angstrom": 0.0, "contact_atoms": 75, "contact_atoms_over_3.6_angstrom_from_the_semiconductors": 51, "structure_from_the_learned_potential": {"lattice_angstrom": [[4.007, 5.667, 0.0], [-8.015, 5.667, 0.0], [-1.121, -0.408, 40.975]], "species": ["Os", "Os", "Os", "Os", "Os", "Os", "Os", "Os", "Os", "Os", "Os", "Os", "Os", "Os", "Os", "Os", "Os", "Os", "Os", "Os", "Os", "Os", "Se", "Se", "Se", "Se", "Se", "Se", "Zn", "Zn", "Zn", "Zn", "Zn", "Zn", "Se", "Se", "Se", "Se", "Se", "Se", "Zn", "Zn", "Zn", "Se", "Se", "Se", "Zn", "Zn", "Zn", "Se", "Se", "Se", "Zn", "Zn", "Zn", "Se", "Se", "Se", "Zn", "Zn", "Zn", "Se", "Se", "Se", "Zn", "Zn", "Zn", "Se", "Se", "Se", "Zn", "Zn", "Zn", "Se", "Se", "Se", "Zn", "Zn", "Zn", "Se", "Se", "Se", "Zn", "Zn", "Zn", "Zn", "Zn", "Zn", "Se", "Se", "Se", "Zn", "Se", "Se", "Se", "Zn", "Zn", "Os", "Os", "Os", "Os", "Os", "Os", "Os", "Os", "Os", "Os", "Os", "Os", "Os", "Os", "Os", "Os", "Os", "Os", "Os", "Os", "Os", "Os", "Os", "Os", "Os", "Os", "Os", "Os", "Os", "Os", "Os", "Os", "Os", "Os", "Os", "Os", "Os", "Os", "Os", "Os", "Os", "Os", "Os", "Os", "Os", "Os", "Os", "Os", "Os", "Os", "Os", "Os", "Os"], "cartesian_positions_angstrom": [[-2.098, 3.122, -15.98], [2.26, 6.216, -15.979], [-5.02, 6.726, -15.971], [-2.466, 5.705, -15.969], [0.447, 2.086, -15.969], [-0.28, 7.243, -15.956], [-4.643, 4.153, -15.943], [0.091, 4.67, -15.943], [-5.367, 9.303, -15.939], [-3.183, 10.844, -15.926], [-2.822, 8.292, -15.9], [-1.121, 1.905, -13.867], [-6.561, 6.61, -13.855], [-1.832, 7.072, -13.845], [-1.468, 4.505, -13.838], [1.09, 3.444, -13.829], [-3.992, 5.582, -13.825], [3.285, 5.046, -13.818], [-3.596, 2.928, -13.814], [-4.387, 8.096, -13.796], [0.714, 6.086, -13.797], [-2.224, 9.677, -13.612], [0.064, 4.588, -11.912], [-4.452, 4.158, -11.88], [-3.924, 9.538, -11.813], [-6.043, 7.152, -10.191], [2.045, 7.24, -10.177], [-2.017, 7.123, -10.161], [3.985, 5.896, -9.732], [-4.043, 5.894, -9.724], [0.053, 5.984, -9.669], [-2.017, 8.444, -8.088], [-6.022, 8.435, -8.091], [-1.979, 2.812, -8.071], [-4.023, 9.882, -7.995], [0.022, 4.247, -7.988], [-4.016, 4.213, -7.989], [-2.004, 7.084, -6.011], [-6.011, 7.084, -6.011], [-2.004, 1.417, -6.011], [-4.007, 5.667, -6.011], [-8.014, 5.667, -6.011], [0.0, 5.667, -6.011], [-4.007, 4.25, -4.007], [-4.007, 9.918, -4.007], [0.0, 4.25, -4.007], [-2.004, 8.501, -4.007], [-6.011, 8.501, -4.007], [-2.004, 2.834, -4.007], [-2.004, 7.084, -2.004], [-6.011, 7.084, -2.004], [-2.004, 1.417, -2.004], [-4.007, 5.667, -2.004], [-8.014, 5.667, -2.004], [0.0, 5.667, -2.004], [-4.007, 4.25, 0.0], [-4.007, 9.918, 0.0], [0.0, 4.25, 0.0], [-2.004, 8.501, 0.0], [-6.011, 8.501, 0.0], [-2.004, 2.834, 0.0], [-2.004, 7.084, 2.004], [-6.011, 7.084, 2.004], [-2.004, 1.417, 2.004], [-4.007, 5.667, 2.004], [-8.014, 5.667, 2.004], [0.0, 5.667, 2.004], [-4.007, 4.25, 4.007], [-4.007, 9.918, 4.007], [0.0, 4.25, 4.007], [-2.004, 8.501, 4.007], [-6.011, 8.501, 4.007], [-2.004, 2.834, 4.007], [-2.004, 7.084, 6.011], [-6.011, 7.084, 6.011], [-2.004, 1.417, 6.011], [-4.007, 5.667, 6.011], [-8.014, 5.667, 6.011], [0.0, 5.667, 6.011], [-4.023, 4.209, 7.994], [0.023, 4.217, 8.003], [-4.017, 9.948, 8.051], [-2.037, 8.527, 7.974], [-2.002, 2.791, 8.053], [-5.982, 8.44, 8.073], [0.008, 0.349, 9.764], [0.183, 5.796, 9.818], [-4.164, 5.695, 9.89], [-2.027, 6.933, 9.881], [-1.997, 1.613, 10.174], [-5.973, 7.225, 10.192], [-2.238, 7.974, 11.971], [-4.106, 4.145, 12.081], [0.39, 4.43, 12.126], [-4.163, 10.485, 12.178], [-5.442, 7.708, 13.887], [1.749, 7.173, 13.91], [2.124, 4.602, 13.944], [-0.473, 5.648, 14.077], [-0.06, 2.999, 14.081], [-3.272, 9.216, 14.079], [-7.659, 6.246, 14.089], [-2.582, 4.089, 14.112], [-0.774, 8.241, 14.118], [-5.121, 5.157, 14.133], [-2.908, 6.648, 14.161], [-4.328, 10.44, 16.196], [-1.034, 4.247, 16.213], [1.149, 5.81, 16.208], [-1.771, 9.419, 16.232], [1.519, 3.227, 16.21], [-3.594, 5.283, 16.254], [-1.397, 6.842, 16.254], [-6.142, 6.347, 16.262], [-3.213, 2.697, 16.265], [-3.952, 7.862, 16.274], [-0.682, 1.673, 16.31], [-7.698, 6.152, 18.44], [-0.041, 3.07, 18.43], [-2.597, 4.096, 18.446], [-5.158, 5.133, 18.452], [2.131, 4.613, 18.419], [-0.406, 5.642, 18.43], [-2.968, 6.674, 18.449], [-5.516, 7.712, 18.437], [1.765, 7.184, 18.445], [-0.778, 8.226, 18.446], [-3.334, 9.254, 18.433], [-0.672, 1.683, 20.624], [-1.036, 4.257, 20.62], [-3.592, 5.29, 20.628], [-6.141, 6.322, 20.637], [1.146, 5.8, 20.629], [-1.403, 6.834, 20.624], [-3.955, 7.868, 20.634], [1.514, 3.23, 20.635], [-3.228, 2.713, 20.631], [-1.775, 9.411, 20.632], [-4.322, 10.438, 20.622], [-7.705, 6.156, 22.806], [-0.048, 3.07, 22.814], [-2.596, 4.102, 22.805], [-5.152, 5.127, 22.816], [2.141, 4.612, 22.817], [-0.42, 5.643, 22.808], [-2.968, 6.681, 22.81], [-5.508, 7.708, 22.824], [1.772, 7.19, 22.799], [-0.785, 8.221, 22.816], [-3.33, 9.251, 22.831]]}, "structure_relaxed_in_r2scan": {"lattice_angstrom": [[4.007, 5.667, 0.0], [-8.015, 5.667, 0.0], [-1.129, -0.416, 41.008]], "species": ["Os", "Os", "Os", "Os", "Os", "Os", "Os", "Os", "Os", "Os", "Os", "Os", "Os", "Os", "Os", "Os", "Os", "Os", "Os", "Os", "Os", "Os", "Se", "Se", "Se", "Se", "Se", "Se", "Zn", "Zn", "Zn", "Zn", "Zn", "Zn", "Se", "Se", "Se", "Se", "Se", "Se", "Zn", "Zn", "Zn", "Se", "Se", "Se", "Zn", "Zn", "Zn", "Se", "Se", "Se", "Zn", "Zn", "Zn", "Se", "Se", "Se", "Zn", "Zn", "Zn", "Se", "Se", "Se", "Zn", "Zn", "Zn", "Se", "Se", "Se", "Zn", "Zn", "Zn", "Se", "Se", "Se", "Zn", "Zn", "Zn", "Se", "Se", "Se", "Zn", "Zn", "Zn", "Zn", "Zn", "Zn", "Se", "Se", "Se", "Zn", "Se", "Se", "Se", "Zn", "Zn", "Os", "Os", "Os", "Os", "Os", "Os", "Os", "Os", "Os", "Os", "Os", "Os", "Os", "Os", "Os", "Os", "Os", "Os", "Os", "Os", "Os", "Os", "Os", "Os", "Os", "Os", "Os", "Os", "Os", "Os", "Os", "Os", "Os", "Os", "Os", "Os", "Os", "Os", "Os", "Os", "Os", "Os", "Os", "Os", "Os", "Os", "Os", "Os", "Os", "Os", "Os", "Os", "Os"], "cartesian_positions_angstrom": [[-2.1, 3.137, -16.017], [2.262, 6.228, -16.008], [-5.03, 6.723, -16.003], [-2.476, 5.723, -15.995], [0.446, 2.09, -15.996], [-0.287, 7.255, -15.999], [-4.636, 4.163, -16.03], [0.096, 4.678, -16.002], [-5.376, 9.316, -15.994], [-3.182, 10.853, -15.96], [-2.806, 8.3, -15.952], [-1.129, 1.919, -13.92], [-6.569, 6.619, -13.904], [-1.85, 7.087, -13.891], [-1.451, 4.522, -13.896], [1.055, 3.466, -13.881], [-4.01, 5.58, -13.879], [3.296, 5.054, -13.873], [-3.605, 2.944, -13.878], [-4.372, 8.113, -13.879], [0.726, 6.082, -13.872], [-2.236, 9.681, -13.658], [0.055, 4.613, -11.932], [-4.429, 4.152, -11.915], [-3.933, 9.538, -11.864], [-6.047, 7.131, -10.154], [2.045, 7.226, -10.129], [-2.015, 7.114, -10.136], [3.981, 5.939, -9.617], [-4.04, 5.909, -9.685], [0.049, 5.976, -9.662], [-2.006, 8.44, -8.09], [-6.028, 8.436, -8.089], [-1.982, 2.813, -8.062], [-4.017, 9.859, -7.972], [0.02, 4.241, -7.98], [-4.013, 4.209, -7.976], [-2.004, 7.084, -6.011], [-6.011, 7.084, -6.011], [-2.004, 1.417, -6.011], [-4.007, 5.667, -6.011], [-8.014, 5.667, -6.011], [0.0, 5.667, -6.011], [-4.007, 4.25, -4.007], [-4.007, 9.918, -4.007], [0.0, 4.25, -4.007], [-2.004, 8.501, -4.007], [-6.011, 8.501, -4.007], [-2.004, 2.834, -4.007], [-2.004, 7.084, -2.004], [-6.011, 7.084, -2.004], [-2.004, 1.417, -2.004], [-4.007, 5.667, -2.004], [-8.014, 5.667, -2.004], [0.0, 5.667, -2.004], [-4.007, 4.25, 0.0], [-4.007, 9.918, 0.0], [0.0, 4.25, 0.0], [-2.004, 8.501, 0.0], [-6.011, 8.501, 0.0], [-2.004, 2.834, 0.0], [-2.004, 7.084, 2.004], [-6.011, 7.084, 2.004], [-2.004, 1.417, 2.004], [-4.007, 5.667, 2.004], [-8.014, 5.667, 2.004], [0.0, 5.667, 2.004], [-4.007, 4.25, 4.007], [-4.007, 9.918, 4.007], [0.0, 4.25, 4.007], [-2.004, 8.501, 4.007], [-6.011, 8.501, 4.007], [-2.004, 2.834, 4.007], [-2.004, 7.084, 6.011], [-6.011, 7.084, 6.011], [-2.004, 1.417, 6.011], [-4.007, 5.667, 6.011], [-8.014, 5.667, 6.011], [0.0, 5.667, 6.011], [-4.025, 4.201, 7.984], [0.014, 4.21, 7.994], [-4.03, 9.951, 8.042], [-2.052, 8.539, 7.967], [-2.004, 2.779, 8.064], [-5.991, 8.438, 8.072], [-0.014, 0.353, 9.753], [0.157, 5.806, 9.792], [-4.188, 5.738, 9.821], [-2.043, 6.953, 9.867], [-2.019, 1.603, 10.173], [-5.995, 7.231, 10.177], [-2.192, 7.914, 12.003], [-4.094, 4.155, 12.113], [0.352, 4.412, 12.126], [-4.129, 10.492, 12.169], [-5.45, 7.704, 13.778], [1.763, 7.193, 13.852], [2.117, 4.61, 13.936], [-0.428, 5.646, 14.139], [-0.016, 3.021, 14.136], [-3.288, 9.229, 14.111], [-7.674, 6.238, 14.126], [-2.582, 4.099, 14.153], [-0.788, 8.274, 14.146], [-5.134, 5.184, 14.171], [-2.878, 6.652, 14.154], [-4.322, 10.448, 16.198], [-1.023, 4.245, 16.236], [1.169, 5.818, 16.252], [-1.771, 9.432, 16.236], [1.547, 3.234, 16.252], [-3.581, 5.296, 16.249], [-1.384, 6.842, 16.258], [-6.148, 6.362, 16.29], [-3.194, 2.704, 16.288], [-3.943, 7.854, 16.286], [-0.669, 1.667, 16.324], [-7.698, 6.15, 18.439], [-0.032, 3.068, 18.428], [-2.6, 4.102, 18.427], [-5.158, 5.132, 18.452], [2.135, 4.612, 18.437], [-0.404, 5.642, 18.422], [-2.961, 6.67, 18.418], [-5.508, 7.71, 18.434], [1.77, 7.187, 18.441], [-0.781, 8.224, 18.434], [-3.328, 9.255, 18.427], [-0.67, 1.69, 20.604], [-1.038, 4.263, 20.606], [-3.587, 5.293, 20.616], [-6.142, 6.324, 20.64], [1.147, 5.803, 20.631], [-1.404, 6.841, 20.622], [-3.948, 7.872, 20.636], [1.513, 3.234, 20.644], [-3.22, 2.72, 20.629], [-1.773, 9.412, 20.621], [-4.319, 10.44, 20.602], [-7.719, 6.151, 22.811], [-0.053, 3.065, 22.836], [-2.601, 4.099, 22.82], [-5.157, 5.126, 22.824], [2.136, 4.612, 22.834], [-0.426, 5.641, 22.829], [-2.976, 6.676, 22.81], [-5.514, 7.704, 22.833], [1.77, 7.187, 22.809], [-0.786, 8.214, 22.827], [-3.337, 9.248, 22.84]]}}, {"contact_face": "(0001)", "contact_strains_percent": [-2.4, -4.4], "area_angstrom2": 90.8, "formula": "Os120Se55Zn46", "electron_barrier_eV": 0.45, "hole_barrier_eV": 1.84, "interface_energy_J_per_m2": 2.38, "rough_electron_barriers_at_the_semiconductors_upper_and_lower_faces_from_the_field_in_its_middle_eV": [0.76, 0.15], "k_mesh": [4, 2, 1], "largest_force_eV_per_angstrom": 0.054, "relaxation_settled": true, "thickest_mixed_layer_angstrom": 0.0, "contact_atoms": 120, "contact_atoms_over_3.6_angstrom_from_the_semiconductors": 90, "structure_from_the_learned_potential": {"lattice_angstrom": [[-8.015, 0.0, 0.0], [-4.007, -11.334, 0.0], [0.262, -5.271, 44.885]], "species": ["Os", "Os", "Os", "Os", "Os", "Os", "Os", "Os", "Os", "Os", "Os", "Os", "Os", "Os", "Os", "Os", "Os", "Os", "Os", "Os", "Os", "Os", "Os", "Os", "Os", "Os", "Os", "Os", "Os", "Os", "Se", "Se", "Se", "Se", "Se", "Se", "Zn", "Se", "Se", "Se", "Se", "Zn", "Zn", "Zn", "Zn", "Zn", "Zn", "Zn", "Zn", "Se", "Se", "Se", "Se", "Se", "Se", "Se", "Se", "Zn", "Zn", "Zn", "Zn", "Se", "Se", "Se", "Se", "Zn", "Zn", "Zn", "Zn", "Se", "Se", "Se", "Se", "Zn", "Zn", "Zn", "Zn", "Se", "Se", "Se", "Se", "Zn", "Zn", "Zn", "Zn", "Se", "Se", "Se", "Se", "Zn", "Zn", "Zn", "Zn", "Se", "Se", "Se", "Se", "Zn", "Zn", "Zn", "Zn", "Se", "Se", "Se", "Se", "Zn", "Zn", "Zn", "Zn", "Se", "Se", "Se", "Se", "Zn", "Zn", "Zn", "Zn", "Zn", "Zn", "Zn", "Zn", "Se", "Se", "Se", "Se", "Zn", "Se", "Se", "Se", "Se", "Se", "Os", "Os", "Os", "Os", "Os", "Os", "Os", "Os", "Os", "Os", "Os", "Os", "Os", "Os", "Os", "Os", "Os", "Os", "Os", "Os", "Os", "Os", "Os", "Os", "Os", "Os", "Os", "Os", "Os", "Os", "Os", "Os", "Os", "Os", "Os", "Os", "Os", "Os", "Os", "Os", "Os", "Os", "Os", "Os", "Os", "Os", "Os", "Os", "Os", "Os", "Os", "Os", "Os", "Os", "Os", "Os", "Os", "Os", "Os", "Os", "Os", "Os", "Os", "Os", "Os", "Os", "Os", "Os", "Os", "Os", "Os", "Os", "Os", "Os", "Os", "Os", "Os", "Os", "Os", "Os", "Os", "Os", "Os", "Os", "Os", "Os", "Os", "Os", "Os", "Os"], "cartesian_positions_angstrom": [[-7.064, -7.305, -17.243], [-5.722, -9.566, -17.228], [-1.734, -2.76, -17.189], [-4.4, -2.759, -17.182], [-11.083, -9.544, -17.184], [-3.062, -5.028, -17.181], [-8.404, -9.572, -17.186], [-9.753, -7.305, -17.168], [-8.413, -5.03, -17.166], [-5.73, -5.018, -17.154], [-7.06, -2.77, -17.152], [-0.387, -0.496, -17.153], [-5.723, -0.505, -17.146], [-4.39, -7.303, -17.152], [-3.067, -0.502, -17.141], [-7.074, -5.787, -15.094], [-8.374, -8.037, -15.088], [-9.732, -10.3, -15.063], [-5.77, -8.058, -15.07], [-7.056, -10.284, -15.059], [-4.403, -5.788, -15.049], [-4.408, -10.302, -15.051], [-8.412, -3.524, -15.041], [-1.701, -1.237, -15.034], [-7.079, -1.228, -15.034], [-3.045, -3.524, -15.02], [-9.753, -5.782, -15.027], [-5.751, -3.53, -14.919], [-4.385, -1.195, -14.905], [-3.068, -8.065, -14.796], [-8.38, -10.858, -13.053], [-4.334, -2.787, -13.056], [-0.38, -0.458, -13.037], [-7.163, -4.423, -13.043], [-4.65, -7.263, -13.03], [-9.493, -7.319, -13.027], [-1.856, -4.259, -12.793], [-1.96, -4.298, -10.267], [-6.053, -9.765, -10.17], [-10.073, -9.782, -10.144], [-5.954, -4.139, -10.047], [-4.064, -10.961, -9.657], [-8.056, -10.925, -9.63], [-4.017, -5.408, -9.614], [-7.912, -5.383, -9.58], [-6.02, -8.559, -8.062], [-10.037, -8.564, -8.055], [-1.997, -2.8, -8.021], [-5.99, -2.84, -7.996], [-8.009, -1.427, -8.053], [-4.001, -1.413, -8.051], [-8.031, -7.128, -7.985], [-4.007, -7.124, -7.984], [-10.018, -9.918, -6.011], [-6.011, -9.918, -6.011], [-6.011, -4.25, -6.011], [-2.004, -4.25, -6.011], [-8.014, -5.667, -6.011], [-4.007, -5.667, -6.011], [-4.007, 0.0, -6.011], [0.0, 0.0, -6.011], [-8.014, -7.084, -4.007], [-4.007, -7.084, -4.007], [-4.007, -1.417, -4.007], [-8.014, -1.417, -4.007], [-6.011, -2.834, -4.007], [-2.004, -2.834, -4.007], [-6.011, -8.501, -4.007], [-10.018, -8.501, -4.007], [-6.011, -4.25, -2.004], [-2.004, -4.25, -2.004], [-6.011, -9.918, -2.004], [-10.018, -9.918, -2.004], [-4.007, 0.0, -2.004], [0.0, 0.0, -2.004], [-4.007, -5.667, -2.004], [-8.014, -5.667, -2.004], [-4.007, -1.417, 0.0], [-8.014, -1.417, 0.0], [-4.007, -7.084, 0.0], [-8.014, -7.084, 0.0], [-6.011, -8.501, 0.0], [-10.018, -8.501, 0.0], [-2.004, -2.834, 0.0], [-6.011, -2.834, 0.0], [-6.011, -9.918, 2.004], [-10.018, -9.918, 2.004], [-2.004, -4.25, 2.004], [-6.011, -4.25, 2.004], [-4.007, -5.667, 2.004], [-8.014, -5.667, 2.004], [0.0, 0.0, 2.004], [-4.007, 0.0, 2.004], [-4.007, -7.084, 4.007], [-8.014, -7.084, 4.007], [-8.014, -1.417, 4.007], [-4.007, -1.417, 4.007], [-2.004, -2.834, 4.007], [-6.011, -2.834, 4.007], [-10.018, -8.501, 4.007], [-6.011, -8.501, 4.007], [-2.004, -4.25, 6.011], [-6.011, -4.25, 6.011], [-10.018, -9.918, 6.011], [-6.011, -9.918, 6.011], [0.0, 0.0, 6.011], [-4.007, 0.0, 6.011], [-8.014, -5.667, 6.011], [-4.007, -5.667, 6.011], [-4.014, -7.144, 7.96], [-8.015, -7.078, 8.006], [-8.03, -1.442, 8.046], [-3.987, -1.418, 8.063], [-5.991, -2.792, 8.008], [-6.042, -8.531, 8.023], [-10.0, -8.529, 8.02], [-2.012, -2.904, 8.067], [-3.897, -5.596, 9.756], [-4.029, -10.917, 9.596], [-8.099, -5.527, 9.839], [-8.038, -11.001, 9.758], [-5.961, -4.331, 10.045], [-2.031, -4.196, 10.149], [-6.04, -9.735, 10.091], [-10.036, -9.734, 10.095], [-5.497, -3.93, 12.375], [-4.108, -0.5, 12.524], [-8.135, -7.266, 12.525], [-4.059, -6.596, 12.544], [-8.218, -2.878, 12.567], [-4.125, -10.896, 12.63], [-8.139, -1.248, 14.412], [-5.454, -5.772, 14.501], [-6.802, -8.051, 14.52], [-9.466, -8.057, 14.523], [-2.781, -5.758, 14.53], [-8.132, -10.318, 14.53], [-5.436, -1.244, 14.535], [-6.821, -3.51, 14.536], [-8.141, -5.786, 14.533], [-2.817, -1.248, 14.542], [-1.488, -3.526, 14.548], [-5.488, -10.274, 14.563], [-10.783, -10.278, 14.564], [-4.126, -8.041, 14.564], [-4.11, -3.506, 14.585], [-6.799, -6.516, 16.642], [-6.813, -1.979, 16.652], [-9.47, -6.52, 16.652], [-1.447, -1.984, 16.656], [-4.128, -6.514, 16.656], [-8.135, -8.778, 16.664], [-5.461, 0.279, 16.669], [-2.796, 0.282, 16.673], [-4.131, -1.984, 16.675], [-0.123, 0.286, 16.683], [-8.143, -4.247, 16.689], [-5.466, -4.254, 16.692], [-10.806, -8.783, 16.71], [-5.466, -8.781, 16.713], [-2.796, -4.255, 16.732], [-9.472, -8.033, 18.907], [-4.132, -8.029, 18.913], [-10.81, -10.304, 18.903], [-6.806, -8.031, 18.904], [-5.468, -10.304, 18.903], [-8.139, -1.233, 18.896], [-8.139, -10.302, 18.895], [-2.794, -1.235, 18.899], [-1.46, -3.497, 18.902], [-5.469, -1.235, 18.9], [-4.136, -3.5, 18.912], [-2.795, -5.775, 18.906], [-6.803, -3.498, 18.895], [-5.469, -5.771, 18.9], [-8.138, -5.771, 18.894], [-9.473, -6.516, 21.095], [-4.133, -6.514, 21.098], [-10.81, -8.782, 21.099], [-6.804, -6.516, 21.094], [-5.469, -8.782, 21.097], [-0.124, 0.285, 21.095], [-8.139, -8.783, 21.098], [-2.797, 0.285, 21.093], [-1.46, -1.981, 21.094], [-5.468, 0.285, 21.092], [-4.132, -1.981, 21.094], [-2.796, -4.25, 21.096], [-6.804, -1.982, 21.091], [-5.47, -4.25, 21.096], [-8.139, -4.25, 21.092], [-9.476, -8.035, 23.298], [-4.135, -8.034, 23.296], [-10.813, -10.302, 23.3], [-6.805, -8.035, 23.298], [-5.468, -10.301, 23.295], [-8.139, -1.233, 23.289], [-8.142, -10.301, 23.296], [-2.799, -1.234, 23.292], [-1.461, -3.502, 23.291], [-5.471, -1.233, 23.29], [-4.135, -3.502, 23.295], [-2.798, -5.77, 23.296], [-6.804, -3.5, 23.29], [-5.47, -5.77, 23.3], [-8.139, -5.77, 23.295], [-9.477, -6.511, 25.487], [-4.133, -6.514, 25.499], [-10.816, -8.782, 25.493], [-6.804, -6.52, 25.496], [-5.47, -8.783, 25.498], [-0.13, 0.282, 25.49], [-8.14, -8.782, 25.494], [-2.797, 0.291, 25.478], [-1.454, -1.98, 25.475], [-5.47, 0.282, 25.492], [-4.143, -1.984, 25.484], [-2.799, -4.255, 25.481], [-6.805, -1.979, 25.488], [-5.474, -4.253, 25.488], [-8.133, -4.254, 25.479]]}, "structure_relaxed_in_r2scan": {"lattice_angstrom": [[-8.015, 0.0, 0.0], [-4.007, -11.334, 0.0], [0.27, -5.27, 44.851]], "species": ["Os", "Os", "Os", "Os", "Os", "Os", "Os", "Os", "Os", "Os", "Os", "Os", "Os", "Os", "Os", "Os", "Os", "Os", "Os", "Os", "Os", "Os", "Os", "Os", "Os", "Os", "Os", "Os", "Os", "Os", "Se", "Se", "Se", "Se", "Se", "Se", "Zn", "Se", "Se", "Se", "Se", "Zn", "Zn", "Zn", "Zn", "Zn", "Zn", "Zn", "Zn", "Se", "Se", "Se", "Se", "Se", "Se", "Se", "Se", "Zn", "Zn", "Zn", "Zn", "Se", "Se", "Se", "Se", "Zn", "Zn", "Zn", "Zn", "Se", "Se", "Se", "Se", "Zn", "Zn", "Zn", "Zn", "Se", "Se", "Se", "Se", "Zn", "Zn", "Zn", "Zn", "Se", "Se", "Se", "Se", "Zn", "Zn", "Zn", "Zn", "Se", "Se", "Se", "Se", "Zn", "Zn", "Zn", "Zn", "Se", "Se", "Se", "Se", "Zn", "Zn", "Zn", "Zn", "Se", "Se", "Se", "Se", "Zn", "Zn", "Zn", "Zn", "Zn", "Zn", "Zn", "Zn", "Se", "Se", "Se", "Se", "Zn", "Se", "Se", "Se", "Se", "Se", "Os", "Os", "Os", "Os", "Os", "Os", "Os", "Os", "Os", "Os", "Os", "Os", "Os", "Os", "Os", "Os", "Os", "Os", "Os", "Os", "Os", "Os", "Os", "Os", "Os", "Os", "Os", "Os", "Os", "Os", "Os", "Os", "Os", "Os", "Os", "Os", "Os", "Os", "Os", "Os", "Os", "Os", "Os", "Os", "Os", "Os", "Os", "Os", "Os", "Os", "Os", "Os", "Os", "Os", "Os", "Os", "Os", "Os", "Os", "Os", "Os", "Os", "Os", "Os", "Os", "Os", "Os", "Os", "Os", "Os", "Os", "Os", "Os", "Os", "Os", "Os", "Os", "Os", "Os", "Os", "Os", "Os", "Os", "Os", "Os", "Os", "Os", "Os", "Os", "Os"], "cartesian_positions_angstrom": [[-7.068, -7.306, -17.195], [-5.72, -9.564, -17.187], [-1.742, -2.756, -17.162], [-4.398, -2.76, -17.198], [-11.085, -9.546, -17.154], [-3.067, -5.032, -17.141], [-8.408, -9.564, -17.174], [-9.747, -7.303, -17.17], [-8.413, -5.028, -17.162], [-5.727, -5.014, -17.128], [-7.051, -2.763, -17.121], [-0.387, -0.493, -17.139], [-5.724, -0.509, -17.118], [-4.389, -7.293, -17.159], [-3.068, -0.499, -17.129], [-7.075, -5.773, -15.087], [-8.392, -8.027, -15.064], [-9.721, -10.289, -15.063], [-5.75, -8.05, -15.061], [-7.073, -10.28, -15.064], [-4.399, -5.791, -15.02], [-4.401, -10.302, -15.025], [-8.415, -3.524, -15.046], [-1.688, -1.225, -15.021], [-7.088, -1.22, -15.018], [-3.046, -3.514, -15.031], [-9.756, -5.788, -15.03], [-5.757, -3.529, -14.872], [-4.383, -1.196, -14.877], [-3.074, -8.063, -14.738], [-8.38, -10.821, -13.039], [-4.287, -2.792, -13.002], [-0.364, -0.464, -13.002], [-7.204, -4.415, -13.021], [-4.688, -7.262, -12.996], [-9.472, -7.302, -12.989], [-1.873, -4.25, -12.835], [-1.956, -4.28, -10.238], [-6.053, -9.771, -10.18], [-10.076, -9.787, -10.149], [-5.946, -4.158, -10.038], [-4.066, -10.986, -9.707], [-8.056, -10.94, -9.663], [-3.994, -5.409, -9.597], [-7.92, -5.378, -9.567], [-6.021, -8.573, -8.086], [-10.039, -8.572, -8.076], [-1.996, -2.82, -8.069], [-5.99, -2.839, -8.016], [-8.011, -1.425, -8.049], [-3.996, -1.412, -8.044], [-8.028, -7.136, -7.974], [-4.01, -7.134, -7.969], [-10.018, -9.918, -6.011], [-6.011, -9.918, -6.011], [-6.011, -4.25, -6.011], [-2.004, -4.25, -6.011], [-8.014, -5.667, -6.011], [-4.007, -5.667, -6.011], [-4.007, 0.0, -6.011], [0.0, 0.0, -6.011], [-8.014, -7.084, -4.007], [-4.007, -7.084, -4.007], [-4.007, -1.417, -4.007], [-8.014, -1.417, -4.007], [-6.011, -2.834, -4.007], [-2.004, -2.834, -4.007], [-6.011, -8.501, -4.007], [-10.018, -8.501, -4.007], [-6.011, -4.25, -2.004], [-2.004, -4.25, -2.004], [-6.011, -9.918, -2.004], [-10.018, -9.918, -2.004], [-4.007, 0.0, -2.004], [0.0, 0.0, -2.004], [-4.007, -5.667, -2.004], [-8.014, -5.667, -2.004], [-4.007, -1.417, 0.0], [-8.014, -1.417, 0.0], [-4.007, -7.084, 0.0], [-8.014, -7.084, 0.0], [-6.011, -8.501, 0.0], [-10.018, -8.501, 0.0], [-2.004, -2.834, 0.0], [-6.011, -2.834, 0.0], [-6.011, -9.918, 2.004], [-10.018, -9.918, 2.004], [-2.004, -4.25, 2.004], [-6.011, -4.25, 2.004], [-4.007, -5.667, 2.004], [-8.014, -5.667, 2.004], [0.0, 0.0, 2.004], [-4.007, 0.0, 2.004], [-4.007, -7.084, 4.007], [-8.014, -7.084, 4.007], [-8.014, -1.417, 4.007], [-4.007, -1.417, 4.007], [-2.004, -2.834, 4.007], [-6.011, -2.834, 4.007], [-10.018, -8.501, 4.007], [-6.011, -8.501, 4.007], [-2.004, -4.25, 6.011], [-6.011, -4.25, 6.011], [-10.018, -9.918, 6.011], [-6.011, -9.918, 6.011], [0.0, 0.0, 6.011], [-4.007, 0.0, 6.011], [-8.014, -5.667, 6.011], [-4.007, -5.667, 6.011], [-4.012, -7.15, 7.942], [-8.022, -7.08, 7.989], [-8.034, -1.434, 8.046], [-3.99, -1.41, 8.057], [-5.993, -2.788, 8.034], [-6.045, -8.528, 8.036], [-10.0, -8.536, 8.038], [-2.018, -2.906, 8.093], [-3.919, -5.621, 9.764], [-4.038, -10.918, 9.631], [-8.1, -5.492, 9.796], [-8.044, -11.001, 9.782], [-5.962, -4.324, 10.046], [-2.05, -4.213, 10.143], [-6.052, -9.724, 10.09], [-10.038, -9.73, 10.1], [-5.498, -3.918, 12.4], [-4.101, -0.505, 12.526], [-8.131, -7.298, 12.538], [-4.06, -6.606, 12.512], [-8.229, -2.897, 12.574], [-4.124, -10.857, 12.609], [-8.14, -1.249, 14.425], [-5.453, -5.77, 14.504], [-6.817, -8.05, 14.556], [-9.461, -8.05, 14.558], [-2.802, -5.758, 14.534], [-8.134, -10.328, 14.552], [-5.44, -1.246, 14.545], [-6.822, -3.513, 14.569], [-8.14, -5.789, 14.542], [-2.823, -1.248, 14.558], [-1.481, -3.517, 14.588], [-5.467, -10.287, 14.589], [-10.805, -10.29, 14.588], [-4.128, -8.038, 14.56], [-4.114, -3.513, 14.574], [-6.798, -6.509, 16.652], [-6.811, -1.976, 16.673], [-9.472, -6.51, 16.657], [-1.449, -1.981, 16.678], [-4.126, -6.519, 16.667], [-8.134, -8.777, 16.685], [-5.468, 0.281, 16.666], [-2.787, 0.283, 16.671], [-4.13, -1.992, 16.679], [-0.119, 0.289, 16.711], [-8.14, -4.248, 16.715], [-5.46, -4.25, 16.683], [-10.804, -8.785, 16.699], [-5.47, -8.781, 16.705], [-2.796, -4.249, 16.718], [-9.476, -8.025, 18.879], [-4.131, -8.021, 18.876], [-10.809, -10.29, 18.893], [-6.806, -8.024, 18.88], [-5.472, -10.29, 18.893], [-8.139, -1.222, 18.873], [-8.142, -10.293, 18.878], [-2.795, -1.227, 18.89], [-1.466, -3.488, 18.884], [-5.468, -1.228, 18.88], [-4.137, -3.492, 18.895], [-2.798, -5.763, 18.886], [-6.801, -3.49, 18.872], [-5.47, -5.76, 18.875], [-8.139, -5.762, 18.878], [-9.468, -6.516, 21.095], [-4.128, -6.518, 21.121], [-10.807, -8.783, 21.1], [-6.797, -6.516, 21.094], [-5.461, -8.781, 21.105], [-0.117, 0.284, 21.102], [-8.133, -8.781, 21.112], [-2.79, 0.285, 21.096], [-1.451, -1.984, 21.096], [-5.463, 0.284, 21.086], [-4.126, -1.984, 21.101], [-2.788, -4.252, 21.103], [-6.797, -1.983, 21.107], [-5.467, -4.252, 21.097], [-8.132, -4.248, 21.092], [-9.475, -8.035, 23.284], [-4.129, -8.035, 23.268], [-10.81, -10.301, 23.313], [-6.8, -8.035, 23.282], [-5.464, -10.301, 23.287], [-8.137, -1.233, 23.256], [-8.139, -10.303, 23.287], [-2.795, -1.237, 23.278], [-1.458, -3.499, 23.285], [-5.465, -1.234, 23.268], [-4.13, -3.502, 23.292], [-2.794, -5.766, 23.291], [-6.802, -3.502, 23.279], [-5.466, -5.768, 23.298], [-8.137, -5.767, 23.275], [-9.461, -6.52, 25.494], [-4.122, -6.522, 25.504], [-10.804, -8.79, 25.505], [-6.796, -6.524, 25.493], [-5.46, -8.787, 25.507], [-0.121, 0.28, 25.479], [-8.127, -8.784, 25.513], [-2.782, 0.284, 25.492], [-1.444, -1.986, 25.5], [-5.46, 0.28, 25.486], [-4.132, -1.988, 25.496], [-2.782, -4.258, 25.506], [-6.796, -1.99, 25.507], [-5.466, -4.26, 25.49], [-8.123, -4.259, 25.497]]}}, {"contact_face": "(10-10)", "contact_strains_percent": [1.8, -5.6], "area_angstrom2": 90.8, "formula": "Os95Se53Zn50", "electron_barrier_eV": 0.77, "hole_barrier_eV": 1.52, "interface_energy_J_per_m2": 2.73, "k_mesh": [4, 2, 1], "largest_force_eV_per_angstrom": 0.109, "relaxation_settled": true, "thickest_mixed_layer_angstrom": 0.0, "contact_atoms": 95, "contact_atoms_over_3.6_angstrom_from_the_semiconductors": 63, "structure_from_the_learned_potential": {"lattice_angstrom": [[4.007, 5.667, 0.0], [-12.022, 5.667, 0.0], [0.468, 2.179, 40.741]], "species": ["Os", "Os", "Os", "Os", "Os", "Os", "Os", "Os", "Os", "Os", "Os", "Os", "Os", "Os", "Os", "Os", "Os", "Os", "Os", "Os", "Os", "Os", "Os", "Os", "Os", "Os", "Os", "Os", "Os", "Os", "Zn", "Os", "Se", "Zn", "Se", "Zn", "Se", "Se", "Se", "Se", "Se", "Se", "Zn", "Zn", "Zn", "Zn", "Zn", "Zn", "Zn", "Zn", "Se", "Se", "Se", "Se", "Se", "Se", "Se", "Se", "Zn", "Zn", "Zn", "Zn", "Se", "Se", "Se", "Se", "Zn", "Zn", "Zn", "Zn", "Se", "Se", "Se", "Se", "Zn", "Zn", "Zn", "Zn", "Se", "Se", "Se", "Se", "Zn", "Zn", "Zn", "Zn", "Se", "Se", "Se", "Se", "Zn", "Zn", "Zn", "Zn", "Se", "Se", "Se", "Se", "Zn", "Zn", "Zn", "Zn", "Se", "Se", "Se", "Se", "Zn", "Zn", "Zn", "Zn", "Se", "Se", "Se", "Se", "Zn", "Zn", "Zn", "Zn", "Zn", "Zn", "Zn", "Zn", "Se", "Se", "Se", "Se", "Se", "Se", "Zn", "Zn", "Zn", "Se", "Se", "Se", "Os", "Os", "Os", "Os", "Os", "Os", "Os", "Os", "Os", "Os", "Os", "Os", "Os", "Os", "Os", "Os", "Os", "Os", "Os", "Os", "Os", "Os", "Os", "Os", "Os", "Os", "Os", "Os", "Os", "Os", "Os", "Os", "Os", "Os", "Os", "Os", "Os", "Os", "Os", "Os", "Os", "Os", "Os", "Os", "Os", "Os", "Os", "Os", "Os", "Os", "Os", "Os", "Os", "Os", "Os", "Os", "Os", "Os", "Os", "Os", "Os", "Os", "Os", "Os"], "cartesian_positions_angstrom": [[-0.611, 3.156, -16.985], [1.883, 3.846, -16.978], [-4.131, 6.7, -16.974], [-9.129, 5.278, -16.97], [-1.616, 7.409, -16.974], [-3.122, 2.433, -16.971], [-6.627, 5.966, -16.957], [-7.631, 10.229, -16.956], [-2.365, 4.92, -16.203], [-10.887, 7.047, -16.18], [-8.383, 7.74, -16.163], [2.64, 6.327, -16.157], [-5.884, 8.468, -16.149], [0.13, 5.615, -16.147], [-4.872, 4.208, -16.136], [-3.371, 9.182, -16.124], [-2.883, 7.035, -14.636], [-1.852, 2.797, -14.64], [-6.355, 10.583, -14.63], [-0.363, 7.755, -14.629], [-8.919, 9.872, -14.622], [-5.395, 6.336, -14.597], [0.676, 3.486, -14.542], [-7.925, 5.626, -14.521], [-0.122, 1.025, -13.865], [-7.129, 8.098, -13.851], [-4.642, 8.708, -13.835], [-3.596, 4.617, -13.845], [1.382, 6.042, -13.829], [-1.136, 5.296, -13.818], [-9.64, 7.392, -13.664], [-6.092, 3.848, -13.657], [-7.659, 10.253, -12.444], [-2.081, 7.263, -12.229], [-7.908, 4.698, -12.221], [-2.506, 2.388, -12.165], [0.472, 4.451, -12.151], [-4.463, 3.982, -11.661], [-9.977, 7.256, -10.224], [-6.017, 7.306, -10.196], [-1.972, 1.452, -9.978], [-2.067, 6.853, -9.904], [-11.871, 5.858, -9.868], [-4.271, 5.73, -9.836], [0.066, 5.669, -9.85], [-7.978, 5.981, -9.806], [-9.976, 8.43, -8.075], [-6.007, 8.47, -8.065], [-2.054, 8.496, -8.005], [-2.014, 2.863, -7.967], [-8.023, 4.281, -8.061], [-8.006, 9.93, -8.05], [0.038, 4.186, -7.972], [-4.055, 4.204, -7.966], [-6.011, 7.084, -6.011], [-2.004, 7.084, -6.011], [-10.018, 7.084, -6.011], [-2.004, 1.417, -6.011], [-8.014, 5.667, -6.011], [-4.007, 5.667, -6.011], [-8.014, 11.334, -6.011], [0.0, 5.667, -6.011], [-8.014, 4.25, -4.007], [-4.007, 4.25, -4.007], [-8.014, 9.918, -4.007], [0.0, 4.25, -4.007], [-6.011, 8.501, -4.007], [-2.004, 8.501, -4.007], [-10.018, 8.501, -4.007], [-2.004, 2.834, -4.007], [-6.011, 7.084, -2.004], [-2.004, 7.084, -2.004], [-10.018, 7.084, -2.004], [-2.004, 1.417, -2.004], [-8.014, 5.667, -2.004], [-4.007, 5.667, -2.004], [0.0, 0.0, -2.004], [0.0, 5.667, -2.004], [-8.014, 4.25, 0.0], [-4.007, 4.25, 0.0], [-8.014, 9.918, 0.0], [0.0, 4.25, 0.0], [-6.011, 8.501, 0.0], [-2.004, 8.501, 0.0], [-10.018, 8.501, 0.0], [-2.004, 2.834, 0.0], [-6.011, 7.084, 2.004], [-2.004, 7.084, 2.004], [-10.018, 7.084, 2.004], [-2.004, 1.417, 2.004], [-8.014, 5.667, 2.004], [-4.007, 5.667, 2.004], [-8.014, 11.334, 2.004], [0.0, 5.667, 2.004], [-8.014, 4.25, 4.007], [-4.007, 4.25, 4.007], [-8.014, 9.918, 4.007], [0.0, 4.25, 4.007], [-6.011, 8.501, 4.007], [-2.004, 8.501, 4.007], [2.004, 2.834, 4.007], [-2.004, 2.834, 4.007], [-6.011, 7.084, 6.011], [-2.004, 7.084, 6.011], [-10.018, 7.084, 6.011], [-2.004, 1.417, 6.011], [-8.014, 5.667, 6.011], [-4.007, 5.667, 6.011], [-8.014, 11.334, 6.011], [0.0, 5.667, 6.011], [-8.016, 4.186, 8.002], [-0.005, 4.249, 7.991], [-3.994, 4.235, 8.028], [-8.013, 9.936, 8.056], [-10.026, 8.534, 7.977], [-6.036, 8.474, 7.988], [-1.998, 2.822, 8.023], [-1.965, 8.475, 8.062], [-7.988, 5.908, 9.641], [4.003, 5.824, 9.912], [0.035, 5.693, 9.939], [-4.083, 5.712, 9.973], [-6.045, 7.157, 9.98], [-10.003, 7.154, 10.025], [-2.008, 1.473, 10.098], [-1.989, 7.05, 10.144], [0.076, 4.233, 11.894], [-3.864, 4.11, 12.031], [-10.155, 8.282, 12.263], [-1.778, 2.503, 12.414], [-1.562, 7.505, 12.51], [-8.067, 10.774, 12.588], [-4.656, 7.258, 12.691], [-8.085, 5.356, 12.81], [-0.145, 5.358, 14.121], [-2.64, 4.606, 14.182], [-5.125, 3.887, 14.179], [2.332, 6.111, 14.191], [-3.632, 8.884, 14.194], [-11.185, 6.776, 14.208], [-8.661, 7.446, 14.213], [-6.189, 8.208, 14.262], [-7.934, 9.932, 14.972], [-4.391, 6.381, 14.975], [-9.422, 4.974, 14.982], [-6.881, 5.664, 15.009], [1.6, 3.556, 15.01], [-0.9, 2.862, 15.009], [-3.414, 2.133, 15.017], [-1.891, 7.078, 15.03], [-3.9, 4.285, 16.522], [-4.907, 8.523, 16.526], [-9.918, 7.091, 16.542], [-0.408, 0.723, 16.54], [1.102, 5.673, 16.545], [-1.392, 4.981, 16.551], [-6.399, 3.556, 16.559], [-7.412, 7.801, 16.559], [-8.163, 5.327, 17.353], [-2.154, 2.501, 17.355], [-9.169, 9.576, 17.364], [-0.643, 7.455, 17.367], [-6.666, 10.288, 17.36], [0.355, 3.204, 17.368], [-3.154, 6.751, 17.37], [-5.651, 6.039, 17.375], [-0.147, 5.329, 18.959], [-2.651, 4.623, 18.95], [2.356, 6.037, 18.945], [-6.158, 8.165, 18.952], [-5.154, 3.914, 18.956], [-8.665, 7.45, 18.962], [-3.655, 8.873, 18.96], [-11.168, 6.743, 18.95], [-1.902, 7.1, 19.782], [-4.406, 6.392, 19.785], [-3.401, 2.143, 19.773], [-7.913, 9.934, 19.775], [-6.91, 5.681, 19.777], [1.604, 3.554, 19.779], [-9.418, 4.973, 19.784], [-0.898, 2.848, 19.778], [-1.397, 4.972, 21.357], [-3.903, 4.267, 21.35], [1.105, 5.684, 21.341], [-7.41, 7.805, 21.349], [-6.412, 3.56, 21.356], [-9.917, 7.094, 21.36], [-4.912, 8.517, 21.361], [-0.398, 0.723, 21.357], [-3.158, 6.743, 22.182], [-5.661, 6.035, 22.18], [-0.645, 7.459, 22.167], [-9.165, 9.578, 22.164], [-8.164, 5.33, 22.186], [0.358, 3.203, 22.193], [-6.669, 10.28, 22.202], [-2.151, 2.492, 22.177]]}, "structure_relaxed_in_r2scan": {"lattice_angstrom": [[4.007, 5.667, 0.0], [-12.022, 5.667, 0.0], [0.468, 2.18, 40.745]], "species": ["Os", "Os", "Os", "Os", "Os", "Os", "Os", "Os", "Os", "Os", "Os", "Os", "Os", "Os", "Os", "Os", "Os", "Os", "Os", "Os", "Os", "Os", "Os", "Os", "Os", "Os", "Os", "Os", "Os", "Os", "Zn", "Os", "Se", "Zn", "Se", "Zn", "Se", "Se", "Se", "Se", "Se", "Se", "Zn", "Zn", "Zn", "Zn", "Zn", "Zn", "Zn", "Zn", "Se", "Se", "Se", "Se", "Se", "Se", "Se", "Se", "Zn", "Zn", "Zn", "Zn", "Se", "Se", "Se", "Se", "Zn", "Zn", "Zn", "Zn", "Se", "Se", "Se", "Se", "Zn", "Zn", "Zn", "Zn", "Se", "Se", "Se", "Se", "Zn", "Zn", "Zn", "Zn", "Se", "Se", "Se", "Se", "Zn", "Zn", "Zn", "Zn", "Se", "Se", "Se", "Se", "Zn", "Zn", "Zn", "Zn", "Se", "Se", "Se", "Se", "Zn", "Zn", "Zn", "Zn", "Se", "Se", "Se", "Se", "Zn", "Zn", "Zn", "Zn", "Zn", "Zn", "Zn", "Zn", "Se", "Se", "Se", "Se", "Se", "Se", "Zn", "Zn", "Zn", "Se", "Se", "Se", "Os", "Os", "Os", "Os", "Os", "Os", "Os", "Os", "Os", "Os", "Os", "Os", "Os", "Os", "Os", "Os", "Os", "Os", "Os", "Os", "Os", "Os", "Os", "Os", "Os", "Os", "Os", "Os", "Os", "Os", "Os", "Os", "Os", "Os", "Os", "Os", "Os", "Os", "Os", "Os", "Os", "Os", "Os", "Os", "Os", "Os", "Os", "Os", "Os", "Os", "Os", "Os", "Os", "Os", "Os", "Os", "Os", "Os", "Os", "Os", "Os", "Os", "Os", "Os"], "cartesian_positions_angstrom": [[-0.615, 3.158, -16.984], [1.885, 3.846, -16.988], [-4.13, 6.714, -16.981], [-9.13, 5.283, -16.987], [-1.619, 7.422, -16.97], [-3.125, 2.43, -16.968], [-6.622, 5.959, -16.956], [-7.627, 10.232, -16.963], [-2.359, 4.91, -16.187], [-10.868, 7.054, -16.198], [-8.394, 7.733, -16.187], [2.642, 6.328, -16.14], [-5.877, 8.472, -16.13], [0.134, 5.622, -16.165], [-4.876, 4.218, -16.13], [-3.378, 9.18, -16.13], [-2.894, 7.014, -14.658], [-1.848, 2.801, -14.644], [-6.345, 10.58, -14.641], [-0.358, 7.745, -14.615], [-8.918, 9.88, -14.641], [-5.396, 6.335, -14.592], [0.683, 3.501, -14.582], [-7.926, 5.634, -14.544], [-0.112, 1.041, -13.862], [-7.12, 8.085, -13.857], [-4.634, 8.685, -13.82], [-3.599, 4.593, -13.833], [1.384, 6.056, -13.839], [-1.128, 5.308, -13.843], [-9.638, 7.405, -13.642], [-6.106, 3.855, -13.718], [-7.667, 10.256, -12.463], [-2.01, 7.261, -12.274], [-7.918, 4.731, -12.223], [-2.467, 2.392, -12.185], [0.476, 4.472, -12.125], [-4.455, 3.925, -11.635], [-9.975, 7.244, -10.197], [-6.025, 7.295, -10.175], [-1.969, 1.455, -9.966], [-2.076, 6.858, -9.914], [-11.881, 5.886, -9.807], [-4.264, 5.715, -9.892], [0.064, 5.67, -9.861], [-7.977, 5.969, -9.791], [-9.981, 8.435, -8.083], [-6.0, 8.464, -8.072], [-2.045, 8.485, -8.034], [-2.023, 2.872, -7.98], [-8.017, 4.27, -8.04], [-8.002, 9.921, -8.026], [0.034, 4.192, -7.959], [-4.058, 4.215, -7.964], [-6.011, 7.084, -6.011], [-2.004, 7.084, -6.011], [-10.018, 7.084, -6.011], [-2.004, 1.417, -6.011], [-8.014, 5.667, -6.011], [-4.007, 5.667, -6.011], [-8.014, 11.334, -6.011], [0.0, 5.667, -6.011], [-8.014, 4.25, -4.007], [-4.007, 4.25, -4.007], [-8.014, 9.918, -4.007], [0.0, 4.25, -4.007], [-6.011, 8.501, -4.007], [-2.004, 8.501, -4.007], [-10.018, 8.501, -4.007], [-2.004, 2.834, -4.007], [-6.011, 7.084, -2.004], [-2.004, 7.084, -2.004], [-10.018, 7.084, -2.004], [-2.004, 1.417, -2.004], [-8.014, 5.667, -2.004], [-4.007, 5.667, -2.004], [0.0, 0.0, -2.004], [0.0, 5.667, -2.004], [-8.014, 4.25, 0.0], [-4.007, 4.25, 0.0], [-8.014, 9.918, 0.0], [0.0, 4.25, 0.0], [-6.011, 8.501, 0.0], [-2.004, 8.501, 0.0], [-10.018, 8.501, 0.0], [-2.004, 2.834, 0.0], [-6.011, 7.084, 2.004], [-2.004, 7.084, 2.004], [-10.018, 7.084, 2.004], [-2.004, 1.417, 2.004], [-8.014, 5.667, 2.004], [-4.007, 5.667, 2.004], [-8.014, 11.334, 2.004], [0.0, 5.667, 2.004], [-8.014, 4.25, 4.007], [-4.007, 4.25, 4.007], [-8.014, 9.918, 4.007], [0.0, 4.25, 4.007], [-6.011, 8.501, 4.007], [-2.004, 8.501, 4.007], [2.004, 2.834, 4.007], [-2.004, 2.834, 4.007], [-6.011, 7.084, 6.011], [-2.004, 7.084, 6.011], [-10.018, 7.084, 6.011], [-2.004, 1.417, 6.011], [-8.014, 5.667, 6.011], [-4.007, 5.667, 6.011], [-8.014, 11.334, 6.011], [0.0, 5.667, 6.011], [-8.012, 4.181, 7.985], [-0.005, 4.25, 7.982], [-3.99, 4.244, 8.023], [-8.009, 9.933, 8.037], [-10.028, 8.538, 7.992], [-6.032, 8.473, 7.998], [-2.0, 2.818, 8.042], [-1.953, 8.472, 8.078], [-7.998, 5.915, 9.62], [4.001, 5.827, 9.898], [0.031, 5.682, 9.957], [-4.059, 5.707, 10.003], [-6.038, 7.136, 9.962], [-10.003, 7.154, 10.015], [-2.007, 1.462, 10.081], [-1.984, 7.063, 10.129], [0.049, 4.224, 11.896], [-3.854, 4.094, 12.004], [-10.193, 8.266, 12.282], [-1.817, 2.484, 12.456], [-1.515, 7.521, 12.536], [-8.061, 10.797, 12.558], [-4.658, 7.264, 12.675], [-8.111, 5.363, 12.803], [-0.163, 5.37, 14.124], [-2.641, 4.591, 14.228], [-5.12, 3.894, 14.21], [2.326, 6.113, 14.188], [-3.64, 8.89, 14.191], [-11.201, 6.784, 14.207], [-8.668, 7.449, 14.218], [-6.189, 8.227, 14.267], [-7.934, 9.937, 14.968], [-4.403, 6.4, 14.984], [-9.418, 4.969, 15.0], [-6.891, 5.672, 15.017], [1.597, 3.536, 15.01], [-0.886, 2.86, 15.013], [-3.408, 2.12, 15.013], [-1.884, 7.075, 15.035], [-3.9, 4.277, 16.514], [-4.908, 8.523, 16.551], [-9.926, 7.088, 16.55], [-0.408, 0.712, 16.545], [1.103, 5.667, 16.526], [-1.391, 4.974, 16.546], [-6.406, 3.56, 16.547], [-7.411, 7.807, 16.558], [-8.165, 5.333, 17.367], [-2.159, 2.51, 17.354], [-9.173, 9.579, 17.345], [-0.647, 7.462, 17.368], [-6.673, 10.295, 17.367], [0.348, 3.207, 17.373], [-3.151, 6.756, 17.372], [-5.651, 6.034, 17.367], [-0.143, 5.332, 18.97], [-2.651, 4.626, 18.952], [2.353, 6.029, 18.944], [-6.16, 8.161, 18.957], [-5.156, 3.914, 18.965], [-8.664, 7.448, 18.962], [-3.654, 8.869, 18.97], [-11.167, 6.745, 18.957], [-1.9, 7.102, 19.795], [-4.406, 6.385, 19.8], [-3.398, 2.146, 19.786], [-7.911, 9.935, 19.786], [-6.912, 5.685, 19.79], [1.606, 3.555, 19.796], [-9.416, 4.973, 19.788], [-0.9, 2.847, 19.788], [-1.396, 4.97, 21.338], [-3.903, 4.265, 21.345], [1.103, 5.696, 21.333], [-7.406, 7.801, 21.335], [-6.411, 3.561, 21.346], [-9.915, 7.089, 21.348], [-4.913, 8.523, 21.342], [-0.397, 0.725, 21.342], [-3.156, 6.747, 22.175], [-5.655, 6.038, 22.187], [-0.651, 7.456, 22.171], [-9.164, 9.584, 22.158], [-8.164, 5.334, 22.17], [0.362, 3.202, 22.187], [-6.669, 10.284, 22.204], [-2.147, 2.495, 22.171]]}}], "notes_on_the_results": {"notes": ["in cells 1, 2 and 3 the two interfaces together are rich in the semiconductor's anions, as the search could choose among a face's endings and add atoms; a real contact with fewer to draw on could have another barrier", "at electron barriers under 0.22 eV the Fermi level is inside r²SCAN's own conduction band, whose electrons may hold the barrier up", "the search could add or remove atoms at the chemical potentials given, as if from a reservoir, and the interface energy includes what that gained; had the two crystals been their only source, with pure elements left over, the same cells would give 2.92 J/m², or less if those elements reacted in turn", "the calculated gap is 0.2 to 0.4 eV narrower than the measured one"]}, "run_times": ["structure search with the learned potential PET-MAD, 4 runs (150 to 221 atoms): 745 to 1,022 s each on 16 vCPUs (AMD EPYC).", "r²SCAN relaxation in our DFT code, 2 runs (150 to 163 atoms): 439 to 466 s each on 16 vCPUs (AMD EPYC).", "r²SCAN single point in our DFT code (163 atoms): 1,142 s on 60 vCPUs (Intel Xeon).", "r²SCAN single point in our DFT code, 3 runs (150 to 221 atoms): 232 to 307 s each on 60 vCPUs (AMD EPYC, Intel Xeon).", "r²SCAN relaxation in our DFT code, 2 runs (198 to 221 atoms): 334 to 721 s each on 60 vCPUs (AMD EPYC)."]}